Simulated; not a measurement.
{"formula": "MgAu6", "space_group": "P4/mmm", "property": "Mössbauer parameters", "of": {"nucleus": "197Au"}, "method": {"name": "r²SCAN", "program": "dft", "known_error": "Those of linear gold(I) were 11 to 38% too small, and those of square-planar gold(III) up to 1.9 mm/s off, most of all where the measured one is near zero."}, "notes": ["Spin–orbit coupling is left out, which can move the gradients at and beside Au. In our tests it moved some heavy elements' by next to nothing, and Bi's in Bi₂Se₃ by over half."], "caution": "The crystal's structure or ground state is in some doubt; see the notes after the results.", "structure": {"cell": {"a": 4.02, "c": 8.124}, "sites": [["Mg", "1a", 0, 0, 0], ["Au", "1b", 0, 0, 0.5], ["Au", "1c", 0.5, 0.5, 0], ["Au", "4i", 0, 0.5, 0.2565]], "relaxed_in": "r²SCAN", "starting_structure": "a calculated one from the Alexandria database"}, "values": {"sites": {"Au1": {"isomer_shift_mm_per_s": null, "quadrupole_splitting_mm_per_s": -1.53, "Vzz_1e21_V_per_m2": -14.4, "asymmetry": 0, "Vzz_axis": "along c"}, "Au2": {"isomer_shift_mm_per_s": null, "quadrupole_splitting_mm_per_s": -1.81, "Vzz_1e21_V_per_m2": -17.1, "asymmetry": 0, "Vzz_axis": "along c"}, "Au3": {"isomer_shift_mm_per_s": null, "quadrupole_splitting_mm_per_s": 1.04, "Vzz_1e21_V_per_m2": 9.54, "asymmetry": 0.38, "Vzz_axis": "along c"}}}, "ground_state": {"method": "r²SCAN", "program": "dft", "energy_above_hull_meV_per_atom": 65, "magnetic_order": "none"}, "notes_on_the_results": {"notes": ["The parameters are for atoms at rest. Velocities are for the γ ray of 77.3 keV. The splitting has the sign of eQVzz, for the ground level's tabulated quadrupole moment Q of +547 mb (Stone, IAEA, INDC(NDS)-0833, 2021). A site's number counts its element's sites in the structure's order.", "At Au1 the isomer shift comes out as +1.33 mm/s.", "At Au2 the isomer shift comes out as +1.33 mm/s.", "At Au3 the isomer shift comes out as +0.78 mm/s.", "By Löwdin's projections in the DFT code, Au1's d orbitals hold 9.79 electrons, and dxy + dx²−y² − (dxz + dyz)/2 − dz² is +0.04, with z along the axis of Vzz; Au2's d orbitals hold 9.81 electrons, and dxy + dx²−y² − (dxz + dyz)/2 − dz² is +0.02, with z along the axis of Vzz; Au3's d orbitals hold 9.78 electrons, and dxy + dx²−y² − (dxz + dyz)/2 − dz² is −0.02, with z along the axis of Vzz. These counts move charge from anions to cations, so they compare only between sites with like neighbours, and to about 0.03 electron. A positive imbalance makes Vzz more positive, but uneven p orbitals, which aren't counted, often outweigh it.", "The isomer shift is against a source in Pt, from the density at the nucleus by a straight line that is fitted to the measured shifts of 12 sites. It misses those by nearly a fifth of their range, so the shift isn't given as a value.", "The remaining notes are on the crystal's structure and ground state.", "Another structure of this formula, one from our own calculations in space group C2/m, lies 64 meV per atom below the crystal."]}, "run_times": {"this_property": ["r²SCAN single point with electric field gradients (7 atoms, 2,800 k-points): 75 s on 4 vCPUs (Intel Xeon).", "r²SCAN single point with electric field gradients on a coarser k-mesh as a check (7 atoms, 1,440 k-points): 32 s on 4 vCPUs (Intel Xeon).", "r²SCAN single point (7 atoms, 648 k-points): 18 s on 4 vCPUs (AMD EPYC).", "Together these used 8.3 vCPU-minutes."]}}